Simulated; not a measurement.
{"formula": "HoAsO4", "space_group": "I4_1/amd", "property": "point defect", "of": {"defect": "O vacancy"}, "method": {"name": "r²SCAN supercell at one k-point, searched from several starting structures in PBEsol, corrected for its size, and set against HSE06's band edges", "program": "VASP 6.6.1, with our DFT code for the band edges and the permittivity, and pydefect 0.10.1 for the correction", "known_error": "Seven anion vacancies' levels were 0.6 eV from measured ones on average; formation energies were 0.5 eV off for Schottky and Frenkel pairs, nearly all in halides, and a like calculation of neutral oxygen vacancies was 0.8 eV off."}, "notes": ["Charges from +2 to 0 were calculated, in a supercell of 72 atoms whose images lie 9.9 Å apart. There, at one mean-value k-point, away from Γ, VASP relaxed six defect structures with PBEsol, and then, with r²SCAN, the best at each charge that the defect held. A relaxation stops, often at its first step in the second functional, once it is predicted to gain under 4 meV more in the first or 8 meV in the second, and that gain is counted. One that runs out of steps may have up to 50 meV left. The size correction (after Kumagai and Oba) uses a static permittivity of 8.8 to 10.1 by axis.", "Aligned by the mean electrostatic potential, HSE06's valence-band top lies 0.82 eV below r²SCAN's, and its conduction-band bottom 0.44 eV above r²SCAN's, whose gap is 4.81 eV with the supercell's settings. The 4f electrons of Ho are held in the core, so any band edge, level or trapping that they would bring is left out. Unless it is said below, a deep level stays put while those edges move, so its depth changes by that edge's shift.", "The remaining notes are on the crystal's structure and ground state.", "Ho is calculated as trivalent, with its 4f electrons held in the core, so their moment and levels are left out. Its PAW file is pslibrary's, regenerated with an added f projector that was set by agreement with VASP.", "The gap in r²SCAN is usually too narrow, but the 4f levels that are left out, above all Pr's and Tb's, can really lie inside a wide gap, and make the real one narrower still."], "caution": "Some of these results are doubtful; see the notes after them.", "structure": {"origin_choice": 2, "cell": {"a": 7.027, "c": 6.264}, "sites": [["Ho", "4a", 0, 0.75, 0.125], ["As", "4b", 0, 0.25, 0.375], ["O", "16h", 0, 0.068, 0.1995]], "relaxed_in": "r²SCAN", "starting_structure": "a calculated one from the Materials Project"}, "values": {"host_band_gap_eV": 6.07, "stable_charges": [2, 0], "further_charges_may_be_stable": true, "transition_levels": [{"charges": "+2/0", "above_valence_band_eV": 2.08, "below_conduction_band_eV": 3.99}], "formation_energy_with_fermi_level_at_valence_band_top_eV": {"+2": -3.59, "+1": -1.3, "0": 0.58}, "formation_energy_with_fermi_level_in_mid_gap_eV": 0.58, "growth_for_these_energies": {"favours_the_defect": "most", "chemical_potentials_from_elements_at_0_K_eV": {"O": -2.42}, "in_equilibrium_with": ["elemental As", "solid Ho₂O₃ from the Materials Project"]}, "opposite_growth": {"chemical_potentials_from_elements_at_0_K_eV": {"O": -1.1}, "in_equilibrium_with": ["O₂ gas at 1000 K and 1 bar"], "adds_to_formation_energy_eV": 1.32}, "capture_of_a_carrier": {"charge_before": 2, "captures": "electron", "zero_phonon_line_eV": 3.78, "relaxation_energy_eV": 3.24, "mean_phonon_energy_meV": 27, "huang_rhys_factor": 120.1, "classical_barrier_to_nonradiative_capture_eV": 0.02, "emission_peak_if_radiative_eV": null, "emission_width_at_300_K_eV": null}}, "ground_state": {"method": "r²SCAN", "program": "our DFT code", "energy_above_hull_meV_per_atom": 0, "magnetic_order_without_4f_moments": "none"}, "notes_on_the_results": {"notes": ["The level (+2/0) takes more than one electron at once (negative U), and there the charge +1 lies 0.21 eV higher.", "At a charge of +2, its nearest As (at first 1.69 Å away) moves about 0.9 Å outwards. At a charge of 0, its nearest As (at first 1.69 Å away) moves about 0.25 Å inwards.", "At a charge of +2 the defect can capture an electron from the conduction-band bottom, which frees 3.78 eV. The atoms then move, by 10.2 amu^½ Å in mass-weighted distance, and give 3.24 eV to phonons, so the emission peaks at 0.54 eV. Of that relaxation, 0.23 eV is the correction for the cell's size, mostly for the ions' polarisation beyond it. The motion and its forces are only those within the cell. By the forces that set off that motion, the phonons' mean energy is 27 meV, and so the Huang–Rhys factor is 120. That makes the band 0.70 eV wide at half its height in the cold, and 1.00 eV at 300 K. The two states' parabolas cross 0.02 eV up, which is the classical barrier to capture without light. Any error in HSE06's gap passes into these energies. This capture is at the level (+2/+1), 2.29 eV above the valence-band top and 3.78 eV below the conduction-band bottom. That isn't among the levels above, since the state at a charge of +1 misses being stable by 0.21 eV where it comes nearest. In that state, with one unpaired electron and 89% of the atoms' spin on one As and three O, its nearest As (at first 1.69 Å away) moves by under 0.05 Å on average. Stiff modes rule the phonons' mean energy, so the Huang–Rhys factor is a lower bound. By these energies so much of what the capture frees goes to phonons that it would hardly give light, so its peak and width are only for information. The electron is taken from its band's edge, though by this method it first traps itself in this crystal, by 0.77 eV, which would lower the zero-phonon line by as much. In our tests in GaN, this method's emission peaks were 0.15 to 0.9 eV too low.", "No run was made at a negative charge, since the search stops where PBEsol shows no level of the defect's own for more electrons, so such a state isn't ruled out.", "O₂ is taken as no richer than at 1000 K and 1 bar, and all else is at 0 K. With the Fermi level less than 1.80 eV above the valence-band top its energy is below zero, so it would form until it had pushed the Fermi level back.", "HSE06 often makes so wide a gap too narrow, by a few tenths of an eV or, in the widest, by over 2 eV, so levels may lie further from one edge or both than is given, and one just inside the true gap may be missed. The edges' error also passes into the formation energies of charged states, and of those with a shallow or localised carrier.", "The remaining notes are on the crystal's structure and ground state.", "Only estimates put some other structures of this formula higher, so one may still be lower. They rest partly on a stored DFT result in our DFT code's r²SCAN+rVV10, shifted by a fit to the scale of our DFT code's r²SCAN, and partly on a structure that a learned potential relaxed, and DFT didn't."]}, "run_times": {"this_property": ["Our DFT code, r²SCAN single point (12 atoms, 4×4×4 k-mesh): 6 s on 4 vCPUs (AMD EPYC).", "Our DFT code, HSE06 single point with band energies (12 atoms, 32 k-points, bands at 2 k-points): 26 s on 16 vCPUs (AMD EPYC).", "Our DFT code, r²SCAN single point with band energies (12 atoms, 5×5×5 k-mesh, bands at 4 k-points): 6 s on 4 vCPUs (AMD EPYC).", "Our DFT code, r²SCAN DFPT Γ-point phonons, permittivity and Born charges with their ground state (12 atoms, 4×4×4 k-mesh, 4×4×4 k-mesh for the field's response in a reduced basis, 8×8×8 k-mesh for the sum of the electric susceptibility): 3.0 min on 16 vCPUs (AMD EPYC).", "pydefect, finite-size charge corrections, 8 runs: 2 to 3 s each on 4 vCPUs (AMD EPYC), summing to 18 s.", "Its runs, timed or not, include those on the perfect crystal, and any on an element, but not those behind its hull of competing phases."]}}